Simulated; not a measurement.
{"series": "Exchange of Me in GaMe2Z with H2O, in the gas", "what_changes": "the ligand Z, which stays", "about": "These values are gathered from the members' own records, and the series may have further members that aren't given here. A pair of members is compared in the methods that have both. The methods disagree on it if two put it in opposite orders, each by more than any stated margin, and it's otherwise too close to tell if one is within that margin. Signs are counted likewise. A percentage is null where the mean size is within the margin. Agreement between methods doesn't show that they're right.", "quantities": [{"quantity": "the reaction's enthalpy at 298 K, in kJ/mol", "methods_and_checks": ["Single points, in Gaussian bases, on PBE0-D3(BJ) structures, with shared vibrational and spin–orbit terms. CCSD(T) is in a triple-zeta basis, with MP2's correction to quadruple zeta. A member may never have been made. The check that follows covers only the members that are marked as within it. On 30 measured exchange enthalpies (nearly all the mean, per ligand, of replacing all of a centre's halides, methyls or hydrides with HF or water), ωB97M-V is off by a mean of 5 kJ/mol (11%), and passes the marks that were set beforehand."], "members": [{"member": "GaMe3 (Z = Me)", "ωB97M-V": -83.8, "PBE0-D3(BJ)": -80.7, "r²SCAN-D4": -91.0, "ωB97M(2)": -87.9, "CCSD(T)": -85.5}, {"member": "GaMe2Cl (Z = Cl)", "ωB97M-V": -68.6, "PBE0-D3(BJ)": -65.9, "r²SCAN-D4": -75.7, "ωB97M(2)": -73.0, "CCSD(T)": -70.6}, {"member": "GaMe2(OiPr) (Z = OiPr, isopropoxo)", "ωB97M-V": -69.2, "PBE0-D3(BJ)": -66.6, "r²SCAN-D4": -75.8, "ωB97M(2)": -73.1, "CCSD(T)": -71.0}], "agreement": {"margin": 4.0, "all methods": {"on_each_member's_sign": {"agree": 3, "disagree": 0}, "on_each_pair's_order": {"agree": 2, "disagree": 0, "too_close_to_tell": 1}}, "PBE0-D3(BJ) against ωB97M-V": {"on_each_member's_sign": {"agree": 3, "disagree": 0}, "on_each_pair's_order": {"agree": 2, "disagree": 0, "too_close_to_tell": 1}, "mean_difference": 2.8, "mean_absolute_difference_as_percent_of_the_mean_size": 3.8, "mean_absolute_difference_in_changes_between_members_as_percent_of_their_mean_size": 3.3}, "r²SCAN-D4 against ωB97M-V": {"on_each_member's_sign": {"agree": 3, "disagree": 0}, "on_each_pair's_order": {"agree": 2, "disagree": 0, "too_close_to_tell": 1}, "mean_difference": -6.97, "mean_absolute_difference_as_percent_of_the_mean_size": 9.4, "mean_absolute_difference_in_changes_between_members_as_percent_of_their_mean_size": 3.9}, "ωB97M(2) against ωB97M-V": {"on_each_member's_sign": {"agree": 3, "disagree": 0}, "on_each_pair's_order": {"agree": 2, "disagree": 0, "too_close_to_tell": 1}, "mean_difference": -4.13, "mean_absolute_difference_as_percent_of_the_mean_size": 5.6, "mean_absolute_difference_in_changes_between_members_as_percent_of_their_mean_size": 3.3}, "CCSD(T) against ωB97M-V": {"on_each_member's_sign": {"agree": 3, "disagree": 0}, "on_each_pair's_order": {"agree": 2, "disagree": 0, "too_close_to_tell": 1}, "mean_difference": -1.83, "mean_absolute_difference_as_percent_of_the_mean_size": 2.5, "mean_absolute_difference_in_changes_between_members_as_percent_of_their_mean_size": 2.0}}}, {"quantity": "the saddle point's enthalpy over the separate reactants at 298 K, in kJ/mol", "methods_and_checks": ["Single points, in Gaussian bases, on PBE0-D3(BJ) structures, with shared vibrational and spin–orbit terms. CCSD(T) is in a triple-zeta basis, with MP2's correction to quadruple zeta. A member may never have been made. The check that follows covers only the members that are marked as within it. A check on 9 measured activation energies (of β-hydride elimination from alkyls of B, Al and Ga, and of the decay of SiH4, Si2H6 and GeH4) missed its marks, as only 5 gave a saddle in PBE0. With ωB97M-V added for such saddles, 9 of the same cases give one, and ωB97M-V is off by a mean of 10 kJ/mol (6.3%), and most on Si2H6, whose saddle lies under its products. Its changes between like molecules are 83% off, and too few are clear for a verdict. Any complex of the two reactants isn't calculated here. Where a Lewis acid meets a base such as NH3 or H2O, the barrier from their complex can be higher by 100 kJ/mol or more."], "members": [{"member": "GaMe3 (Z = Me)", "ωB97M-V": 46.9, "PBE0-D3(BJ)": 37.8, "r²SCAN-D4": 25.8, "ωB97M(2)": 48.0, "CCSD(T)": 49.5}, {"member": "GaMe2Cl (Z = Cl)", "ωB97M-V": 60.4, "PBE0-D3(BJ)": 51.1, "r²SCAN-D4": 39.7, "ωB97M(2)": 61.5, "CCSD(T)": 63.1}, {"member": "GaMe2(OiPr) (Z = OiPr, isopropoxo)", "ωB97M-V": 63.6, "PBE0-D3(BJ)": 54.5, "r²SCAN-D4": 43.3, "ωB97M(2)": 66.0, "CCSD(T)": 67.1}], "agreement": {"margin": 4.0, "all methods": {"on_each_member's_sign": {"agree": 3, "disagree": 0}, "on_each_pair's_order": {"agree": 2, "disagree": 0, "too_close_to_tell": 1}}, "PBE0-D3(BJ) against ωB97M-V": {"on_each_member's_sign": {"agree": 3, "disagree": 0}, "on_each_pair's_order": {"agree": 2, "disagree": 0, "too_close_to_tell": 1}, "mean_difference": -9.17, "mean_absolute_difference_as_percent_of_the_mean_size": 16.1, "mean_absolute_difference_in_changes_between_members_as_percent_of_their_mean_size": 1.2}, "r²SCAN-D4 against ωB97M-V": {"on_each_member's_sign": {"agree": 3, "disagree": 0}, "on_each_pair's_order": {"agree": 2, "disagree": 0, "too_close_to_tell": 1}, "mean_difference": -20.7, "mean_absolute_difference_as_percent_of_the_mean_size": 36.3, "mean_absolute_difference_in_changes_between_members_as_percent_of_their_mean_size": 4.8}, "ωB97M(2) against ωB97M-V": {"on_each_member's_sign": {"agree": 3, "disagree": 0}, "on_each_pair's_order": {"agree": 2, "disagree": 0, "too_close_to_tell": 1}, "mean_difference": 1.53, "mean_absolute_difference_as_percent_of_the_mean_size": 2.7, "mean_absolute_difference_in_changes_between_members_as_percent_of_their_mean_size": 7.8}, "CCSD(T) against ωB97M-V": {"on_each_member's_sign": {"agree": 3, "disagree": 0}, "on_each_pair's_order": {"agree": 2, "disagree": 0, "too_close_to_tell": 1}, "mean_difference": 2.93, "mean_absolute_difference_as_percent_of_the_mean_size": 5.1, "mean_absolute_difference_in_changes_between_members_as_percent_of_their_mean_size": 5.4}}}]}